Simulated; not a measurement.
{"formula": "AgCuSnTe3", "space_group": "P2_1/m", "property": "relaxed structure and formation energy", "method": {"name": "r²SCAN+rVV10", "program": "dft", "known_error": "On compounds with a large volume per atom in our tests, it missed measured formation enthalpies by 0.06 eV per atom and volumes by 1.7% on average. Its competing phases and elements may have used any of our builds. Put on one zero, their energies agreed within 0.13 meV per atom in nine of ten, but about one magnetic run in fifty ended in another state."}, "notes": ["The values with spin–orbit coupling rest on a further run, with no atom moved. All the others leave it out.", "The hull is built from a list of measured and predicted phases of these elements, in the same method. Most of those were relaxed by a learned potential and then loosely by DFT, which in a few left the potential's cell as it was.", "In our tests the cohesive energies of 22 transition metals missed by 0.4 eV per atom on average, and a compound carries its elements' errors in proportion.", "The states at the Fermi level are averaged over about 0.1 eV.", "A label such as Te1 counts that element's sites, in the structure's order.", "The formation energy is relative to fcc Ag, fcc Cu, grey Sn and trigonal Te.", "Our list of phases has no other structure of this formula, so none was compared."], "values": {"formation_energy_eV_per_atom": -0.082, "energy_above_hull_meV_per_atom": 84, "cohesive_energy_eV_per_atom": 3.13, "band_gap_eV": 0.0, "states_at_fermi_level_per_eV_per_atom": 0.46, "unenhanced_sommerfeld_coefficient_mJ_per_K2_per_mol_of_atoms": 1.09, "density_g_per_cm3": 7.15, "volume_Å3_per_atom": 26.04, "magnetic_order": "none", "formation_energy_with_spin_orbit_eV_per_atom": -0.078, "band_gap_with_spin_orbit_eV": 0.0, "states_at_fermi_level_with_spin_orbit_per_eV_per_atom": 0.47, "dimensions_of_bonding": 3, "is_polar": false, "nearest_neighbours_Å": {"Cu–Cu": 2.51, "Cu–Te": 2.58, "Ag–Te": 2.87, "Cu–Sn": 2.98}, "neighbours": {"Ag": "6 Te at 2.87 to 2.94 Å [AgTe₆ octahedron, angles 81 to 100°]", "Cu": "2 Cu at 2.51 Å, 4 Te (2 at 2.58, 1 at 2.73 and 1 at 2.88 Å) and 1 Sn at 2.98 Å [CuTe₄, with angles of 88, 96, 113 and 124°]", "Sn": "1 Cu at 2.98 Å and 5 Te (1 at 3.00, 2 at 3.04 and 2 at 3.06 Å)", "Te1": "3 Ag (1 at 2.87 and 2 at 2.92 Å), 2 Sn at 3.06 Å and 1 Te at 3.43 Å", "Te2": "3 Cu (2 at 2.58 and 1 at 2.73 Å), 1 Ag at 2.89 Å and 1 Te at 3.43 Å", "Te3": "1 Cu at 2.88 Å, 2 Ag at 2.94 Å and 3 Sn (1 at 3.00 and 2 at 3.04 Å)"}, "lowest_mixture_of_other_formulas": [{"formula": "Cu5Sn2Te7", "space_group": "C2", "share_of_atoms": 0.467, "formation_energy_eV_per_atom": -0.16, "structure_is_from": "the Materials Project"}, {"formula": "AgSnTe2", "space_group": "R-3m", "share_of_atoms": 0.4, "formation_energy_eV_per_atom": -0.208, "structure_is_by_analogy": true}, {"formula": "Ag2Te", "space_group": "P2_1/c", "share_of_atoms": 0.1, "formation_energy_eV_per_atom": -0.081, "structure_is_from": "the Materials Project"}, {"formula": "Te", "share_of_atoms": 0.033}], "energy_above_that_mixture_meV_per_atom": 84}, "structure": {"cell": {"a": 8.3, "b": 4.295, "c": 8.791, "beta": 85.86}, "sites": [["Ag", "2e", 0.1413, 0.25, 0.3345], ["Cu", "2e", 0.5786, 0.25, 0.9912], ["Sn", "2e", 0.6427, 0.25, 0.3208], ["Te", "2e", 0.0969, 0.25, 0.6611], ["Te", "2e", 0.2484, 0.25, 1.0138], ["Te", "2e", 0.6167, 0.25, 0.6632]], "relaxed_in": "r²SCAN+rVV10", "before_relaxation": {"source": "a calculated one from the Alexandria database", "space_group": "P2_1/m", "cell": {"a": 8.429, "b": 4.394, "c": 8.806, "beta": 91.15}, "sites": [["Ag", "2e", 0.1273, 0.25, 0.3262], ["Cu", "2e", 0.578, 0.25, 0.9896], ["Sn", "2e", 0.6256, 0.25, 0.3237], ["Te", "2e", 0.1039, 0.25, 0.6707], ["Te", "2e", 0.251, 0.25, 0.9977], ["Te", "2e", 0.6338, 0.25, 0.6701]]}}, "notes_on_the_results": {"notes": ["DFT reaches this structure both by itself and after a learned potential has taken the relaxation's first steps. No distortion of lower symmetry was looked for, except any that an order of spins or orbitals brings, so the crystal may be unstable against one.", "Through its 6 Te, Ag shares edges with 4 Ag, 2 Cu and 4 Sn, and corners with 1 Cu and 4 Sn. Through its 4 Te, Cu shares edges with 2 Ag and 2 Cu, and corners with 1 Ag, 2 Cu (Cu–Te–Cu 113°) and 3 Sn. Through its 5 Te, Sn shares edges with 4 Ag and 4 Sn, and corners with 4 Ag and 3 Cu.", "No lower state came from starting with parallel spins."]}, "run_times": {"relaxation_and_ground_state": ["The learned potential PET-MAD, first guess at the structure, which DFT may not use (12 atoms): 15 s on 4 vCPUs (AMD EPYC).", "r²SCAN+rVV10 single point, 6 runs (12 atoms): from 20 s (96 k-points, light settings) to 46 s (300 k-points) on 4 vCPUs, summing to 3.6 min.", "r²SCAN+rVV10 relaxation, 2 runs (12 atoms): 5 s (300 k-points, 6 steps) and 6 s (120 k-points, 11 steps) on one H100 GPU.", "r²SCAN+rVV10 relaxation, 2 runs (12 atoms): 16 s (140 k-points, 7 steps) and 49 s (144 k-points, 8 steps) on 16 vCPUs.", "r²SCAN+rVV10 relaxation (12 atoms, 48 k-points, 5 steps): 27 s on 4 vCPUs (Intel Xeon 6975P-C).", "r²SCAN+rVV10 single point with band energies (12 atoms, 150 k-points, bands at 222 k-points): 46 s on 4 vCPUs (AMD EPYC 9R45).", "r²SCAN+rVV10 single point with density of states (12 atoms, 72 k-points, 576-point k-mesh for the density of states): 30 s on 16 vCPUs (Intel Xeon).", "r²SCAN+rVV10+SOC single point with density of states (12 atoms, 72 k-points, 576-point k-mesh for the density of states): 68 s on 16 vCPUs (AMD EPYC).", "Together these used 64 vCPU-minutes and 11 s of an H100."]}}